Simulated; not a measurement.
{"material": "amorphous SiO₂/largely crystalline HfO₂ with an oxide layer of 75% B and 25% La", "family": "dipole layers between amorphous silica and largely crystalline hafnia", "design": {"dopant": "B", "codopant": "La", "share": 25}, "added_cations_1e14_per_cm2": {"B": 5.44, "La": 1.81}, "method": "Learned potentials made this structure. NEP89 quenched the two films, and PET-MAD relaxed them, and then, with every mass set to 25 u, melted the middle of the stack at 5000 K, held it at 3200 K for 4.5 ps, cooled it to 1400 K in 9 ps and then to 100 K, and relaxed it. r²SCAN at 500 eV (PAW, Γ point, dipole correction) then relaxed it for up to 12 steps, towards 0.12 eV/Å. Atoms tagged 0 stayed where the potentials put them, and those tagged 2 moved as one body. The undoped stacks' and crystalline oxides' values were calculated beforehand in the DFT code, with the same PAW files. A threshold shift is the vacuum step of a blank, which is the same stack with a layer of HfO₂, less this stack's.", "check_against_measurements": "This method missed its check: for six elements, differences between mean shifts were 0.32 V off, where 0.25 was allowed and predicting no change gives 0.44. That supports a large change's direction, and not its size. The other quantities are unchecked.", "limits": "There is no silicon channel, gate metal or fixed charge, and the layer was put at the interface by hand. The potentials have no explicit long-range electrostatics. PET-MAD's energies favour large dipoles more than r²SCAN's do, so it probably exaggerates differences between layers. The slab's free faces can set its gap. The melt's height is fixed by an assumed volume for each oxide, which the added thickness mostly repeats.", "note": "This is one small glass. Its step scatters from glass to glass by 0.6 to 1.2 V, depending on the layer, so only the mean of many is a prediction. A state's shares are as the DFT code divides it among the atoms, and another division would give other shares.", "zero_of_the_shifts": "The blank only adds HfO₂ to HfO₂, which should shift nothing, yet its vacuum step lies 0.26 ± 0.05 V from that of the stack with no layer, for an unknown cause. So the zero of these shifts is unsure by about that much, and those from the blank were mostly more negative than the measured ones.", "threshold_shift_of_all_cells_V": {"mean": -0.348, "standard_error": 0.078, "cells": 126, "mean_from_the_stack_with_no_layer": -0.085}, "r2SCAN": {"vacuum_step_hafnia_less_silica_eV": -0.33, "slab_gap_eV": 3.787, "highest_filled_state_shares": {"O": 0.95, "Si": 0.01, "Hf": 0.02, "B": 0.0, "La": 0.02}, "lowest_empty_state_shares": {"O": 0.61, "Si": 0.36, "Hf": 0.0, "B": 0.03, "La": 0.0}, "threshold_shift_V": -1.288, "largest_force_left_eV_per_angstrom": 0.11, "dopants": {"B": {"effective_coordination_number": 2.9, "oxygen_bond_angstrom": 1.367, "share_of_its_oxygens_on_Si": 0.33, "share_of_its_oxygens_on_Hf": 0.53}, "La": {"effective_coordination_number": 6.26, "oxygen_bond_angstrom": 2.433, "share_of_its_oxygens_on_Si": 0.31, "share_of_its_oxygens_on_Hf": 0.85}}, "Si_O_Si_bridges": 42, "oxygens_on_one_Si": 12, "O_O_bonds": 0}, "structure_from_the_learned_potentials": {"cell_angstrom": [10.5, 10.5, 29.0], "elements": "O O O O Si O Si O O O O O Si O O Si Si Si O Si Si O O O Si O Si O O Si O O O Si O O O O O Si Si O O Si O O O O O Si Si O O O O O O Si Si O Si O O O Si Si O O Si O O Si O O Hf Hf O O O O O O O O O Hf Hf O Hf O Hf Hf Hf Hf O O Hf O Hf O O O O O O O O Hf Hf O Hf Hf Hf O O O Hf O O O O O O Hf O Hf O O O O O O Hf Hf O O O Hf O O O O Hf Hf B B O O O La O La B O O O B B O O O O O B", "tags": "10110000110111101011100100001110110111110001000101110100000011100101001011211212112221121211122221221211121222221122222121121111121221211112221211111111111111111111", "positions_angstrom": [[0.846, 9.418, 10.043], [8.443, 6.073, 7.861], [7.378, 1.356, 13.899], [6.872, 1.986, 10.852], [9.724, 2.888, 8.342], [2.887, 0.908, 8.047], [4.263, 3.494, 7.014], [10.034, 6.24, 5.851], [8.945, 2.75, 12.227], [9.225, 9.768, 15.832], [4.219, 4.968, 6.348], [9.682, 6.432, 10.335], [3.715, 1.734, 9.175], [3.118, 8.108, 10.198], [1.078, 7.826, 11.867], [7.697, 0.242, 5.872], [3.541, 0.868, 11.998], [8.454, 5.959, 6.228], [9.37, 2.763, 14.879], [4.564, 5.756, 12.259], [6.243, 1.775, 15.011], [3.634, 6.554, 8.209], [2.22, 6.694, 6.045], [3.121, 1.768, 10.687], [1.938, 1.7, 6.96], [7.77, 4.581, 5.637], [6.352, 8.117, 6.131], [4.83, 7.526, 5.987], [7.902, 4.419, 10.239], [6.042, 0.66, 10.462], [3.719, 4.614, 12.941], [3.028, 2.708, 6.258], [8.921, 8.768, 9.004], [8.873, 5.403, 9.316], [8.655, 2.882, 7.155], [9.153, 2.101, 9.643], [4.433, 5.796, 10.623], [6.133, 5.778, 12.758], [3.302, 1.469, 13.452], [8.878, 1.849, 13.619], [7.491, 9.409, 8.515], [9.236, 10.458, 5.428], [0.541, 7.594, 7.946], [10.256, 9.895, 14.63], [6.641, 9.567, 5.399], [3.904, 3.24, 8.607], [10.012, 4.357, 8.977], [6.882, 9.879, 9.949], [6.643, 8.289, 7.714], [3.278, 6.536, 9.78], [8.225, 2.849, 10.776], [2.535, 10.07, 11.952], [7.672, 0.173, 7.506], [1.259, 10.254, 15.03], [0.144, 10.117, 7.713], [0.609, 8.67, 5.544], [5.844, 3.1, 6.843], [0.024, 8.908, 8.794], [0.727, 7.261, 6.345], [7.322, 1.73, 5.32], [0.551, 6.302, 11.174], [5.057, 0.32, 11.707], [1.821, 5.865, 10.299], [1.306, 0.767, 5.788], [0.179, 10.134, 6.083], [2.024, 8.939, 11.01], [0.671, 2.4, 7.761], [10.348, 8.298, 13.956], [3.73, 6.478, 6.612], [7.495, 7.1, 5.586], [5.143, 1.009, 9.172], [7.357, 3.101, 6.226], [9.511, 6.001, 15.87], [4.865, 1.811, 20.058], [7.429, 7.14, 23.252], [0.768, 3.681, 19.461], [0.129, 8.836, 19.952], [8.576, 1.89, 23.68], [10.242, 0.051, 18.057], [8.903, 3.642, 21.867], [10.186, 1.966, 20.037], [3.802, 5.059, 16.081], [3.326, 5.386, 23.678], [0.929, 3.637, 21.674], [0.89, 8.89, 23.633], [0.92, 0.31, 19.577], [9.062, 8.892, 17.841], [8.578, 8.888, 23.68], [6.163, 3.682, 19.566], [6.177, 3.642, 21.668], [3.182, 0.183, 15.118], [3.766, 1.818, 18.179], [0.999, 6.984, 19.543], [7.429, 3.64, 23.254], [3.332, 8.894, 23.676], [6.136, 8.892, 23.621], [4.768, 8.892, 22.147], [1.6, 3.51, 14.568], [10.02, 8.891, 22.158], [3.331, 1.891, 23.676], [5.424, 3.01, 14.432], [3.648, 3.64, 21.859], [4.627, 3.664, 18.181], [5.033, 0.336, 17.962], [5.732, 7.546, 14.308], [3.652, 7.141, 21.867], [4.879, 5.453, 20.031], [4.768, 1.892, 22.147], [7.432, 0.139, 23.253], [0.887, 1.892, 23.635], [10.02, 1.891, 22.159], [2.182, 3.639, 23.257], [6.216, 0.219, 19.53], [8.071, 7.973, 19.272], [8.901, 7.143, 21.862], [6.131, 5.391, 23.624], [2.182, 7.14, 23.258], [6.178, 7.139, 21.666], [0.93, 7.143, 21.673], [7.313, 5.162, 19.124], [3.651, 0.143, 21.86], [2.675, 7.684, 18.492], [5.319, 6.996, 17.827], [2.186, 0.14, 23.259], [3.226, 1.92, 16.233], [3.839, 5.638, 17.958], [7.486, 10.15, 17.992], [0.08, 3.464, 17.531], [7.332, 2.038, 19.367], [0.884, 5.395, 23.625], [7.626, 6.141, 14.559], [8.574, 5.393, 23.677], [4.765, 5.39, 22.149], [0.193, 4.09, 15.632], [6.136, 1.893, 23.62], [5.385, 8.883, 20.019], [5.326, 0.433, 15.189], [3.592, 3.652, 14.717], [1.219, 5.785, 16.354], [8.904, 0.14, 21.868], [0.93, 0.139, 21.678], [6.179, 0.14, 21.667], [6.413, 6.98, 19.545], [10.016, 5.394, 22.153], [0.124, 6.448, 16.657], [2.893, 8.972, 17.974], [3.374, 9.172, 16.72], [2.084, 2.106, 19.235], [10.471, 7.304, 17.703], [5.809, 9.024, 16.471], [0.11, 6.103, 12.781], [8.72, 1.79, 17.507], [4.496, 7.96, 13.723], [6.894, 2.186, 16.41], [3.959, 7.215, 12.717], [7.894, 7.633, 16.47], [0.312, 7.458, 13.069], [8.267, 6.65, 15.664], [2.588, 10.089, 18.732], [2.133, 5.211, 19.084], [9.77, 0.473, 13.49], [3.91, 9.026, 14.205], [10.274, 5.416, 20.03], [6.5, 6.468, 13.875]]}, "structure_after_r2SCAN": {"cell_angstrom": [10.5, 10.5, 29.0], "elements": "O O O O Si O Si O O O O O Si O O Si Si Si O Si Si O O O Si O Si O O Si O O O Si O O O O O Si Si O O Si O O O O O Si Si O O O O O O Si Si O Si O O O Si Si O O Si O O Si O O Hf Hf O O O O O O O O O Hf Hf O Hf O Hf Hf Hf Hf O O Hf O Hf O O O O O O O O Hf Hf O Hf Hf Hf O O O Hf O O O O O O Hf O Hf O O O O O O Hf Hf O O O Hf O O O O Hf Hf B B O O O La O La B O O O B B O O O O O B", "tags": "10110000110111101011100100001110110111110001000101110100000011100101001011211212112221121211122221221211121222221122222121121111121221211112221211111111111111111111", "positions_angstrom": [[0.856, 9.418, 10.024], [8.443, 6.073, 7.861], [7.511, 1.304, 13.721], [6.866, 1.997, 10.836], [9.724, 2.888, 8.342], [2.887, 0.908, 8.047], [4.263, 3.494, 7.014], [10.034, 6.24, 5.851], [9.019, 2.793, 12.138], [9.311, 9.953, 15.723], [4.219, 4.968, 6.348], [9.692, 6.42, 10.346], [3.73, 1.733, 9.168], [3.13, 8.11, 10.189], [1.091, 7.845, 11.843], [7.697, 0.242, 5.872], [3.56, 0.876, 11.973], [8.454, 5.959, 6.228], [9.465, 2.769, 14.765], [4.576, 5.666, 12.226], [6.372, 1.708, 14.84], [3.634, 6.554, 8.209], [2.22, 6.694, 6.045], [3.149, 1.791, 10.672], [1.938, 1.7, 6.96], [7.77, 4.581, 5.637], [6.352, 8.117, 6.131], [4.83, 7.526, 5.987], [7.877, 4.418, 10.188], [6.049, 0.665, 10.448], [3.753, 4.47, 12.822], [3.028, 2.708, 6.258], [8.921, 8.76, 8.992], [8.874, 5.406, 9.316], [8.655, 2.882, 7.155], [9.128, 2.087, 9.607], [4.468, 5.788, 10.586], [6.135, 5.74, 12.741], [3.362, 1.469, 13.424], [9.0, 1.855, 13.503], [7.491, 9.409, 8.515], [9.236, 10.458, 5.428], [0.541, 7.594, 7.946], [10.369, 9.969, 14.539], [6.641, 9.567, 5.399], [3.904, 3.24, 8.607], [10.012, 4.357, 8.977], [6.893, 9.882, 9.944], [6.643, 8.289, 7.714], [3.297, 6.536, 9.784], [8.216, 2.859, 10.738], [2.518, 10.114, 11.898], [7.672, 0.173, 7.506], [1.368, 10.277, 14.972], [0.144, 10.117, 7.713], [0.609, 8.67, 5.544], [5.844, 3.1, 6.843], [0.024, 8.908, 8.794], [0.727, 7.261, 6.345], [7.322, 1.73, 5.32], [0.569, 6.308, 11.18], [5.057, 0.301, 11.666], [1.834, 5.868, 10.298], [1.306, 0.767, 5.788], [0.179, 10.134, 6.083], [2.037, 8.951, 10.991], [0.671, 2.4, 7.761], [10.417, 8.341, 13.937], [3.73, 6.478, 6.612], [7.495, 7.1, 5.586], [5.158, 1.008, 9.144], [7.357, 3.101, 6.226], [9.583, 5.972, 15.759], [5.13, 1.823, 19.913], [7.712, 7.134, 23.1], [0.994, 3.672, 19.289], [0.364, 8.827, 19.778], [8.86, 1.885, 23.528], [10.509, 0.036, 17.901], [9.186, 3.636, 21.715], [10.446, 1.959, 19.878], [3.953, 5.014, 15.961], [3.61, 5.381, 23.525], [1.213, 3.632, 21.522], [1.174, 8.884, 23.48], [1.17, 0.316, 19.426], [9.313, 8.88, 17.746], [8.862, 8.883, 23.528], [6.462, 3.687, 19.425], [6.461, 3.637, 21.515], [3.309, 0.135, 15.069], [4.043, 1.844, 18.072], [1.228, 6.977, 19.378], [7.713, 3.635, 23.101], [3.616, 8.888, 23.524], [6.42, 8.886, 23.469], [5.052, 8.887, 21.994], [1.719, 3.4, 14.486], [10.304, 8.885, 22.006], [3.615, 1.885, 23.524], [5.556, 2.961, 14.29], [3.932, 3.635, 21.707], [4.936, 3.662, 18.024], [5.27, 0.327, 17.828], [5.716, 7.547, 14.243], [3.936, 7.135, 21.715], [5.131, 5.449, 19.871], [5.052, 1.887, 21.994], [7.716, 0.133, 23.101], [1.171, 1.886, 23.482], [10.303, 1.886, 22.007], [2.465, 3.633, 23.104], [6.469, 0.225, 19.392], [8.327, 7.954, 19.147], [9.185, 7.138, 21.709], [6.415, 5.386, 23.472], [2.465, 7.135, 23.105], [6.462, 7.133, 21.513], [1.214, 7.138, 21.521], [7.582, 5.18, 18.997], [3.935, 0.138, 21.708], [2.922, 7.675, 18.371], [5.571, 6.997, 17.665], [2.47, 0.134, 23.106], [3.438, 1.905, 16.142], [4.113, 5.609, 17.829], [7.732, 10.13, 17.899], [0.268, 3.477, 17.374], [7.588, 2.036, 19.181], [1.168, 5.389, 23.473], [7.643, 6.164, 14.507], [8.858, 5.388, 23.524], [5.049, 5.384, 21.996], [0.327, 4.092, 15.486], [6.419, 1.888, 23.468], [5.644, 8.879, 19.862], [5.446, 0.364, 14.984], [3.713, 3.563, 14.64], [1.341, 5.852, 15.975], [9.188, 0.135, 21.715], [1.214, 0.134, 21.525], [6.463, 0.134, 21.515], [6.655, 6.983, 19.401], [10.299, 5.388, 22.0], [0.262, 6.455, 16.435], [3.136, 8.96, 17.864], [3.598, 9.155, 16.596], [2.333, 2.113, 19.07], [10.697, 7.287, 17.511], [6.055, 9.06, 16.367], [0.179, 6.116, 12.796], [8.94, 1.724, 17.282], [4.471, 7.917, 13.646], [7.033, 2.058, 16.247], [3.914, 7.085, 12.72], [8.12, 7.716, 16.325], [0.37, 7.48, 13.073], [8.378, 6.664, 15.556], [2.845, 10.077, 18.616], [2.352, 5.196, 18.842], [9.939, 0.513, 13.341], [3.882, 9.031, 13.996], [10.54, 5.409, 19.878], [6.499, 6.467, 13.837]]}, "run_times": ["melt and quench of 2 cells with the learned potential PET-MAD, 64 runs (164 atoms): 2,804 to 8,060 s each on 4 vCPUs (AMD EPYC, Intel Xeon).", "r²SCAN relaxation, 128 runs (164 atoms): 140 to 1,223 s each on 16 vCPUs (AMD EPYC, Intel Xeon).", "HSE06 single point, 4 runs (164 atoms): 433 to 554 s each on 16 vCPUs (AMD EPYC)."]}